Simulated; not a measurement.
{"formula": "Al", "space_group": "Fm-3m", "property": "relaxed structure and ground state", "method": {"name": "r²SCAN+rVV10", "program": "dft", "in_general": "The crystal is relaxed with density functional theory in a plane-wave PAW code, using r²SCAN+rVV10, with spin. That is r²SCAN, a meta-GGA functional, with the nonlocal rVV10 term for dispersion forces. DFT starts from a learned potential's guess (PET-MAD or PET-OMat) where that lies near the starting structure, and from the starting structure too where the guess goes far. A few collinear magnetic orders are tried wherever a moment survives, and the relaxation keeps the starting symmetry unless such an order lowers it. All this is at 0 K, for perfectly ordered crystals, without zero-point energy, spin–orbit coupling or a Hubbard U."}, "structure": {"cell": {"a": 3.988}, "sites": [["Al", "4a", 0, 0, 0]], "relaxed_in": "r²SCAN+rVV10", "starting_structure": "a measured one from the Crystallography Open Database", "before_relaxation": {"space_group": "Fm-3m", "cell": {"a": 4.05}, "sites": [["Al", "4a", 0, 0, 0]]}}, "values": {"volume_Å3_per_atom": 15.86, "density_g_per_cm3": 2.83, "formation_energy_eV_per_atom": 0.001, "cohesive_energy_eV_per_atom": 3.74, "band_gap_eV": 0.0, "magnetic_order": "none"}, "measured": ["Measured at 298 K: a = 4.050 Å (Straumanis, Journal of Applied Physics, 1949; COD 9012002). The relaxed volume is 4.5% smaller."], "notes_on_the_results": {"notes": ["Relaxed Al: space group Fm-3m, 1 atom in the primitive cell, 15.86 Å³ per atom, 2.83 g/cm³", "Neighbours: Al has 12 Al at 2.82 Å [cuboctahedron].", "Formation energy: 0.001 eV per atom, from fcc Al (space group Fm-3m).", "Magnetism: no moments survive from a start with parallel spins.", "Band gap (r²SCAN+rVV10): none, so it is a metal. The density of states at the Fermi level, averaged over about 0.1 eV, is 0.37 per eV per atom."]}, "run_times": {"this_calculation": ["r²SCAN+rVV10 single point (1 atom, 8×8×8 k-mesh, spin-polarised): 3 s on 4 vCPUs (AMD EPYC).", "r²SCAN+rVV10 relaxation, 2 runs (1 atom, 4 steps): 2 s (18×18×18 k-mesh) and 4 s (23×23×23 k-mesh) on 4 vCPUs (AMD EPYC).", "r²SCAN+rVV10 single point with band energies (1 atom, 14×14×14 k-mesh, bands at 376 k-points): 2 s on 4 vCPUs (AMD EPYC).", "Together these used 44 vCPU-seconds."]}}